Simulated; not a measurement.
{"formula": "CdAlSbTe", "space_group": "R3m", "property": "infrared spectrum", "method": {"name": "r²SCAN+rVV10, from the harmonic vibrations at Γ and the Born charges, with the response to a field in r²SCAN", "program": "dft", "known_error": "In our tests of r²SCAN on 200 measured infrared and Raman lines of 41 crystals, half of the frequencies were within 1.6% and nine in ten within 7%, soft ones worst, but no intensity was compared with a measurement."}, "notes": ["By symmetry, the optical modes are 3A1 + 3E, seen in both Raman and infrared spectra.", "Only a few kinds of bond are examined in naming a mode's motion, so it may also stretch others.", "The lines are at their harmonic, transverse frequencies. Stability away from Γ wasn't calculated. Intensities are areas, averaged over directions and for a mole of the formula as it's written. A relative one has the largest as 100. Brackets give the direction of the field that is absorbed. Only the main shares of the kinetic energy are given.", "The values leave out spin–orbit coupling.", "The remaining notes are on the crystal's structure and ground state.", "The gap in r²SCAN+rVV10 is typically 20 to 30% too narrow, by our tests.", "With spin–orbit coupling a gap in r²SCAN+rVV10 is usually too narrow, so it needn't be nearer the real one than the gap without."], "structure": {"cell": {"a": 4.44, "c": 22.177}, "sites": [["Cd", "3a", 0, 0, 0], ["Al", "3a", 0, 0, 0.4946], ["Sb", "3a", 0, 0, 0.1249], ["Te", "3a", 0, 0, 0.614]], "relaxed_in": "r²SCAN+rVV10", "starting_structure": "a calculated one from the Materials Project"}, "values": {"infrared_active_lines": 6, "strongest_line_cm-1": 305, "its_intensity_km_per_mol": 373, "total_intensity_km_per_mol": 790, "highest_polar_longitudinal_frequency_cm-1": 321, "lines": [{"frequency_cm-1": 37, "symmetry": "E (⊥ c)", "relative_intensity": 0, "raman_active": true, "kinetic_energy": "Sb 51%, Cd 23%, Te 16%"}, {"frequency_cm-1": 132, "symmetry": "A1 (∥ c)", "relative_intensity": 11, "raman_active": true, "kinetic_energy": "Te 59%, Cd 27%"}, {"frequency_cm-1": 141, "symmetry": "E (⊥ c)", "relative_intensity": 31, "raman_active": true, "kinetic_energy": "Te 51%, Cd 48%"}, {"frequency_cm-1": 166, "symmetry": "A1 (∥ c)", "relative_intensity": 9, "raman_active": true, "kinetic_energy": "Sb 54%, Cd 44%"}, {"frequency_cm-1": 305, "symmetry": "E (⊥ c)", "relative_intensity": 100, "raman_active": true, "kinetic_energy": "Al 82%, Sb 18%", "motion": "stretches Al–Sb"}, {"frequency_cm-1": 305, "symmetry": "A1 (∥ c)", "relative_intensity": 60, "raman_active": true, "kinetic_energy": "Al 91%", "motion": "stretches Al–Te"}]}, "ground_state": {"method": "r²SCAN+rVV10", "program": "dft", "energy_above_hull_meV_per_atom": 15, "magnetic_order": "none"}, "notes_on_the_results": {"notes": ["The Born charges, as means over directions and each element's atoms, are 2.07 for Cd, 2.08 for Al, −1.85 for Sb and −2.30 for Te. A line's dipole needn't follow from the mean Born charges, since their principal values run from −2.95 to −1.97 for Te."]}, "run_times": {"this_property": ["r²SCAN+rVV10 finite-difference Γ-point phonons with their ground state (4 atoms, 196 k-points): 40 s on 4 vCPUs (Intel Xeon 6975P-C).", "r²SCAN DFPT permittivity and Born charges with their ground state (4 atoms, 196 k-points, 784-point k-mesh for the density and further k-points of its own for the field's response): 1.9 min on 4 vCPUs (Intel Xeon 6975P-C).", "Together these used 10 vCPU-minutes."]}}